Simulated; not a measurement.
{"formula": "Sr2Fe4CP3", "space_group": "Amm2", "property": "electric field gradients and quadrupole couplings", "method": {"name": "r²SCAN", "program": "dft", "known_error": "In our tests on 74 crystals, none a known magnet or with a U, 83 quadrupole couplings lay typically 10% from the measured ones, but small ones can be far off, and in four salts with nearly degenerate d orbitals Fe's Mössbauer splittings were mostly 1.6 to 3 times too large."}, "notes": ["The gradients are for atoms at rest. Vzz is the tensor's principal value of largest size. A coupling is the size of eQVzz/h, for the isotope's tabulated quadrupole moment Q (Stone, IAEA, INDC(NDS)-0833, 2021). A site's number counts its element's sites in the structure's order.", "The gradients are those of the magnetic state, whose order, uneven filling of the orbitals or slight distortion can give a site a gradient or an asymmetry that the structure's symmetry forbids. Where it makes a site's atoms differ, the largest is given. An NQR line leaves out the hyperfine field of that order, which would split it.", "The remaining notes are on the crystal's structure and ground state.", "r²SCAN puts the magnetic metals Cr, Fe and Co too low in energy beside many of their compounds, so one that has been made can seem unstable, most of all where that element is among its competing phases.", "r²SCAN can give a metal moments that are too large, or that the real one lacks, and can choose the wrong order."], "caution": "Some of these results are doubtful; see the notes after them.", "values": {"sites": {"Sr1": {"Vzz_1e21_V_per_m2": -3.83, "asymmetry": 0.77, "Vzz_axis": "along c", "isotope": "87Sr", "quadrupole_coupling_size_MHz": 28.2, "highest_NQR_line_MHz": 4.47}, "Sr2": {"Vzz_1e21_V_per_m2": 3.57, "asymmetry": 0.87, "Vzz_axis": "along a", "isotope": "87Sr", "quadrupole_coupling_size_MHz": 26.3, "highest_NQR_line_MHz": 4.1}, "Fe": {"Vzz_1e21_V_per_m2": 2.39, "asymmetry": 0.26}, "C": {"Vzz_1e21_V_per_m2": 2.39, "asymmetry": 0.12}, "P1": {"Vzz_1e21_V_per_m2": -2.15, "asymmetry": 0.39}, "P2": {"Vzz_1e21_V_per_m2": -0.7, "asymmetry": 0.33}, "P3": {"Vzz_1e21_V_per_m2": -0.25, "asymmetry": 0.42}}}, "structure": {"cell": {"a": 5.247, "b": 5.339, "c": 11.777}, "sites": [["Sr", "2a", 0, 0, 0], ["Sr", "2b", 0.5, 0, 0.5022], ["Fe", "8f", 0.2399, 0.2419, 0.7413], ["C", "2a", 0, 0, 0.6788], ["P", "2a", 0, 0, 0.355], ["P", "2b", 0.5, 0, 0.1411], ["P", "2b", 0.5, 0, 0.8457]], "relaxed_in": "r²SCAN", "starting_structure": "a calculated one, made by putting other elements into a structure from the Materials Project or the Crystallography Open Database and relaxing it with the learned potential PET-OMat"}, "ground_state": {"method": "r²SCAN", "program": "dft", "energy_above_hull_meV_per_atom": 110, "magnetic_order": "antiferromagnetic"}, "notes_on_the_results": {"notes": ["At Fe, C, P1, P2 and P3, a coarser mesh of k-points may change the gradient by up to a quarter, or by 0.04 × 10²¹ V/m² where it is small.", "Where the asymmetry is near 1, Vzz's sign and axis say little."]}, "run_times": {"this_property": ["r²SCAN single point with electric field gradients, 2 runs (20 atoms, spin-polarised): 77 s (320 k-points) and 3.0 min (576 k-points) on 16 vCPUs (Intel Xeon)."]}}